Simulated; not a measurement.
{"formula": "CuCrO2", "space_group": "R-3m", "property": "the electronic and static permittivities, Born charges and optical vibrations at Γ", "method": {"name": "the dielectric response, starting from the crystal as relaxed in revPBE", "program": "our DFT code", "run_in": "revPBE", "as_run": ["Our DFT code calculated the response to a field and the vibrations at Γ by perturbation theory in revPBE, for the relaxed crystal, in its magnetic order and averaged over that order's domains."], "by_quantity": ["birefringence: revPBE, of the electrons alone, at long wavelengths; in size", "refractive index: revPBE, of the electrons alone, at long wavelengths"], "in_general": "Perturbation theory gives the electronic permittivity and, except in most magnets, the Born charges. Where it can't take the ground state's functional, another stands in. Harmonic vibrations give the ions' part. Against measurements, r²SCAN's electronic permittivity was typically 5% off (HSE06's 2%), at worst 31% high or 66% low, and the top frequency 3%. Across 120 crystals, r²SCAN's static permittivity was typically 4% off below 20, and 21% above. Our DFT code gives the electrons' response and force constants. A repeat uses VASP. Our own scripts take slopes where runs give only forces or Berry phases, impose symmetry and sum rules, find the modes, and apply Gonze and Lee's formulas."}, "notes": ["Our DFT code calculated the response to a field and the vibrations at Γ by perturbation theory in revPBE, for the relaxed crystal, in its magnetic order and averaged over that order's domains."], "structure": {"cell": {"a": 3.004, "c": 17.39}, "sites": [["Cu", "3a", 0, 0, 0], ["Cr", "3b", 0, 0, 0.5], ["O", "6c", 0, 0, 0.1077]], "relaxed_in": "revPBE", "starting_structure": "a measured one from the Crystallography Open Database"}, "values": {"electronic_permittivity": 8.45, "static_permittivity": 11.7, "refractive_index": 2.907, "birefringence": 0.244, "lowest_optical_vibration_at_Γ_in_cm⁻¹": 136, "highest_vibration_at_Γ_without_the_longitudinal_shift_in_cm⁻¹": 634, "highest_vibration_at_Γ_with_the_longitudinal_shift_in_cm⁻¹": 678}, "notes_on_the_results": {"notes": ["Electronic permittivity ε∞, with the ions held: 8.91 in the plane of a and b and 7.52 along c, with a mean of 8.45. Well below the gap and above the vibrations, the mean gives a refractive index of 2.907, and the birefringence is 0.244, with the lower index for a field along c.", "Born charges in e, as means over directions: Cu +0.86 (principal values +0.54, +0.54 and +1.51), Cr +3.09 (principal values +1.86, +3.70 and +3.70), O −1.98 (principal values −2.12, −2.12 and −1.69).", "Static permittivity, with the ions free and the cell held: 13.2 in the plane of a and b and 8.79 along c, with a mean of 11.7. Of the 3.29 that the ions add to the mean, 2.86 comes from the vibration at 458 cm⁻¹ (kinetic energy 68% O and 31% Cr) and 0.42 from that at 627 cm⁻¹ (78% O and 13% Cr). The polar vibrations' mean frequency, weighted by what each adds and taken over inverse squares, is 473 cm⁻¹.", "Optical vibrations at Γ, without the longitudinal shift, in cm⁻¹: 136* (×2), 348*, 417 (×2), 458* (×2), 627*, 634. Those marked * are infrared-active. The lowest one's kinetic energy is 56% Cu, 34% Cr and 10% O, and the highest one's 100% O. With the field that a long polar wave brings, the highest frequency in any direction is 678 cm⁻¹, and that vibration's kinetic energy is 78% O and 13% Cr."]}, "run_times": {"this_calculation": ["Our DFT code, revPBE DFPT Γ-point phonons, permittivity and Born charges with their ground state (16 atoms, 80 k-points, 672-point k-mesh for the field's response in a reduced basis, spin-polarised): 8.2 min on 32 vCPUs (Intel Xeon)."]}}